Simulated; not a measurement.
{"formula": "NaMnSb", "space_group": "P4/nmm", "property": "magnetic ground state among collinear orders", "method": {"name": "r²SCAN", "program": "our DFT code", "known_error": "On insulators without a U in our tests, it told rightly whether a magnet has a net moment or is an antiferromagnet in 124 of 135, missed measured ordered moments by 0.4 μB on average, and gave an order to 9 of 22 that really have none. Its competing phases and elements may have used one too. Put on one zero, their energies agreed within 0.13 meV per atom in nine of ten, but about one magnetic run in fifty ended in another state."}, "notes": ["The moments are spins alone, and a site's is that within a sphere whose radius is about 0.4 of its atom's shortest bond.", "The values with spin–orbit coupling rest on a further run, with no atom moved and the spins started along c. All the others leave it out."], "caution": "Some of these results are doubtful; see the notes after them.", "values": {"magnetic_order": "antiferromagnetic", "kind_of_order_is_decided_in_this_method": true, "net_moment_μB_per_formula_unit": 0.0, "site_moments_μB": {"Mn": [4.16, -4.16]}, "with_spin_orbit": {"sizes_of_spin_moments_μB": {"Mn": 4.16}}, "without_it_on_the_same_k_points": {"sizes_of_spin_moments_μB": {"Mn": 4.16}}, "list_of_orders": [{"order": "the ground state's order (spins opposed in all of the Mn–Mn pairs at 3.18 Å, none at 4.49 Å and none at 7.56 Å)", "energy_meV_per_magnetic_atom": -317}, {"order": "spins opposed in all of the Mn–Mn pairs at 3.18 Å, none at 4.49 Å and all at 7.56 Å", "energy_meV_per_magnetic_atom": -316}, {"order": "spins opposed in half of the Mn–Mn pairs at 3.18 Å, all at 4.49 Å and all at 7.56 Å", "energy_meV_per_magnetic_atom": -237}, {"order": "spins opposed in half of the Mn–Mn pairs at 3.18 Å, all at 4.49 Å and none at 7.56 Å", "energy_meV_per_magnetic_atom": -236}, {"order": "parallel spins", "energy_meV_per_magnetic_atom": 0}]}, "structure": {"origin_choice": 2, "cell": {"a": 4.45, "c": 7.487}, "sites": [["Na", "2c", 0.25, 0.25, 0.348], ["Mn", "2a", 0.75, 0.25, 0], ["Sb", "2c", 0.25, 0.25, 0.7798]], "relaxed_in": "r²SCAN", "starting_structure": "a calculated one from the Materials Project"}, "measured": ["The measured ordered moment of its Mn atoms is 4.08 μB, at 24 K, by neutron diffraction (quoted by Schucht et al., Zeitschrift für anorganische und allgemeine Chemie, 1999). The order that was measured isn't listed here, so this moment says nothing for or against the calculated order.", "An ordered moment that is measured by neutrons includes the orbital part, and in an antiferromagnet is lowered by zero-point fluctuations of the spins, while a calculated one is the spin within a sphere."], "ground_state": {"method": "r²SCAN", "program": "our DFT code", "energy_above_hull_meV_per_atom": 0}, "repeats": [{"of": "relaxation and ground state", "report": ["VASP relaxed NaMnSb again in r²SCAN, from our DFT code's structure but with its own starting spins, with VASP's own PAW files and energies of the elements. Our DFT code's values are in brackets.", "It has space group P4/nmm, with a = 4.447 Å (4.450 Å), c = 7.476 Å (7.487 Å), and no atom shifted by more than 0.006 Å within the cell.", "Formation energy: −0.520 eV per atom (−0.517).", "Volume: 24.65 Å³ per atom (24.71).", "Gap: 0.83 eV (0.83).", "Net moment: 0.00 μB per formula unit (0.00).", "Largest site moment: 4.16 μB (4.16).", "Magnetism: antiferromagnetic, with no net moment. Spins are opposed in all of the Mn–Mn pairs at 3.14 Å and in none at 4.45 Å. The spins form alternating (100) layers, 2.2 Å apart. The moments within atomic spheres, whose radii are about 0.4 of each atom's shortest bond and so grow with it, are Mn ±4.16 μB.", "This is the lowest state found from eight collinear starts. On the structure relaxed from parallel spins, rougher runs with fewer k-points give the states these energies in meV per Mn, by the share of Mn–Mn pairs that are opposed: this order (all at 3.19 Å, none at 4.51 Å and none at 7.56 Å), −309; all at 3.19 Å, none at 4.51 Å and all at 7.56 Å, −308; half at 3.19 Å, all at 4.51 Å and all at 7.56 Å, −236; half at 3.19 Å, all at 4.51 Å and none at 7.56 Å, −232; parallel, 0. With each relaxed and with the full k-points, this state lies 327 meV per Mn below parallel spins. The list leaves out further states, from −194 up. In the list, the state at 0 is a metal."], "run_times": {"this_calculation": ["VASP, r²SCAN single point, 7 runs (spin-polarised): from 2.5 min (6 atoms, 36 k-points, light settings) to 28 min (12 atoms, 128 k-points, light settings) on 4 vCPUs (AMD EPYC), summing to 84 min.", "VASP, r²SCAN single point, 5 runs (spin-polarised): from 4.7 min (6 atoms, 294 k-points) to 13 min (12 atoms, 128 k-points, light settings) on 16 vCPUs (AMD EPYC), summing to 42 min.", "The learned potential PET-OMat, finite-difference Hessian to precondition DFT's relaxation, 2 runs (6 atoms): 9 to 10 s each on 4 vCPUs (AMD EPYC).", "VASP, r²SCAN relaxation, 2 runs (6 atoms, spin-polarised): 5.0 min (75 k-points, 4 steps) and 8.3 min (128 k-points, 5 steps) on 16 vCPUs (Intel Xeon).", "VASP, r²SCAN single point with band energies (6 atoms, 128 k-points, bands at 127 k-points, spin-polarised): 6.8 min on 16 vCPUs (Intel Xeon).", "Together these used 22 vCPU-hours."]}}], "notes_on_the_results": {"notes": ["By their coarse meshes of k-points, the list's energies can be several meV off.", "Spins are opposed in all of the Mn–Mn pairs at 3.15 Å and in none at 4.45 Å. The spins form alternating (100) layers, 2.2 Å apart.", "This is the lowest state found from eight collinear starts. The list's distances and energies, per Mn, are from rougher runs with fewer k-points, on the structure relaxed from parallel spins. With the two compared states relaxed and with the full k-points, this state lies 330 meV per Mn below parallel spins. The list leaves out further states, from −195 up. In the list, the state at 0 is a metal.", "Without a U, the gap in r²SCAN of a compound with moments on an open d shell can be several times too narrow."]}}